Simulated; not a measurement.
{"formula": "CaBiCr2O8", "space_group": "F222", "property": "electric field gradients and quadrupole couplings", "method": {"name": "r²SCAN+U (U = 1 eV on Cr)", "program": "dft", "known_error": "In our tests on 74 crystals, none a known magnet or with a U, 83 quadrupole couplings lay typically 10% from the measured ones, but small ones can be far off, and in four salts with nearly degenerate d orbitals Fe's Mössbauer splittings were mostly 1.6 to 3 times too large."}, "notes": ["The gradients are for atoms at rest. Vzz is the tensor's principal value of largest size. A coupling is the size of eQVzz/h, for the isotope's tabulated quadrupole moment Q (Stone, IAEA, INDC(NDS)-0833, 2021, and for Bi arXiv:2503.19488). A site's number counts its element's sites in the structure's order. The gradients are calculated with harder PAW data than usual, which can change the gradients at elements other than Bi by about a tenth.", "Spin–orbit coupling is left out, which can move the gradients at and beside Bi. In our tests it moved some heavy elements' by next to nothing, and Bi's in Bi₂Se₃ by over half.", "The gradients are those of the magnetic state, whose order, uneven filling of the orbitals or slight distortion can give a site a gradient or an asymmetry that the structure's symmetry forbids. Where it makes a site's atoms differ, the largest is given. An NQR line leaves out the hyperfine field of that order, which would split it.", "The remaining notes are on the crystal's structure and ground state.", "r²SCAN+U can choose the wrong magnetic order, or give one to a crystal that really has none.", "With a U, an order of the d orbitals can distort a crystal far more than it really does."], "caution": "Some of these results are doubtful; see the notes after them.", "values": {"sites": {"Ca": {"Vzz_1e21_V_per_m2": 0.47, "asymmetry": 0.02, "isotope": "43Ca", "quadrupole_coupling_size_MHz": 0.468, "highest_NQR_line_MHz": 0.1}, "Bi": {"Vzz_1e21_V_per_m2": 1.09, "asymmetry": 0.49, "Vzz_axis": "along c", "isotope": "209Bi", "quadrupole_coupling_size_MHz": 11.1, "highest_NQR_line_MHz": 1.81}, "Cr1": {"Vzz_1e21_V_per_m2": 7.28, "asymmetry": 0.85, "isotope": "53Cr", "quadrupole_coupling_size_MHz": 26.4, "highest_NQR_line_MHz": 14.7}, "Cr2": {"Vzz_1e21_V_per_m2": -6.15, "asymmetry": 0.15, "isotope": "53Cr", "quadrupole_coupling_size_MHz": 22.3, "highest_NQR_line_MHz": 11.2}, "O1": {"Vzz_1e21_V_per_m2": 3.13, "asymmetry": 0.62, "isotope": "17O", "quadrupole_coupling_size_MHz": 1.94, "highest_NQR_line_MHz": 0.545}, "O2": {"Vzz_1e21_V_per_m2": 5.17, "asymmetry": 0.38, "isotope": "17O", "quadrupole_coupling_size_MHz": 3.2, "highest_NQR_line_MHz": 0.934}}}, "structure": {"cell": {"a": 6.337, "b": 10.206, "c": 10.271}, "sites": [["Ca", "4a", 0, 0, 0], ["Bi", "4d", 0.25, 0.25, 0.75], ["Cr", "4b", 0, 0, 0.5], ["Cr", "4c", 0.25, 0.25, 0.25], ["O", "16k", 0.0865, 0.1599, 0.1612], ["O", "16k", 0.1646, 0.0926, 0.5889]], "relaxed_in": "r²SCAN+U (U = 1 eV on Cr)", "starting_structure": "a calculated one from the Alexandria database"}, "ground_state": {"method": "r²SCAN+U", "program": "dft", "energy_above_hull_meV_per_atom": 49, "magnetic_order": "ferromagnetic"}, "notes_on_the_results": {"notes": ["By Löwdin's projections, Bi's p orbital along the axis of Vzz holds 0.47 electrons, and the two across it 0.49 each on average. These counts move charge from anions to cations, so they compare only between sites with like neighbours, and to about 0.03 electron. In our tests an imbalance of under 0.2 electron followed the gradient poorly.", "At Ca, Cr1, Cr2, O1 and O2, a coarser mesh of k-points may change the gradient by up to a quarter, or by 0.04 × 10²¹ V/m² where it is small.", "Where the asymmetry is near 1, Vzz's sign and axis say little.", "The remaining notes are on the crystal's structure and ground state.", "The crystal's structure is within 0.1 Å of space group I-4m2.", "The crystal's relaxation began in space group I-4m2 with 12 atoms in the primitive cell, and didn't keep that symmetry.", "The electrons with a U may settle in several states, and this is the lowest that a search found in this cell.", "The crystal comes out as a metal with its U, which suits insulators: a U favours moments, and an order of charges or orbitals that would open a gap can be missed."]}, "run_times": {"this_property": ["r²SCAN+U single point with electric field gradients, 2 runs (12 atoms, spin-polarised, 800 eV cutoff): 82 s (8×8×8 k-mesh) and 2.6 min (1,215 k-points) on 16 vCPUs (AMD EPYC).", "r²SCAN+U single point (12 atoms, 8×8×8 k-mesh, spin-polarised): 44 s on 16 vCPUs (AMD EPYC).", "Together these used 76 vCPU-minutes."]}}